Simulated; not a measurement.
{"formula": "MgIrGe", "space_group": "P4/nmm", "property": "optical response and colour of a metal", "method": {"name": "r²SCAN", "program": "dft", "known_error": "In our tests on 21 metals, its reflectance near 633 nm missed the measured one by 4 percentage points in the median, but by 19 to 28 in copper, TiN and AuAl₂, and in an earlier test by 38 in VN."}, "notes": ["The spectrum is that of independent particles, without local fields or spin–orbit coupling. The free electrons' damping isn't calculated, but taken as 0.1 eV. The transitions between bands are smeared by 0.1 eV, and their lifetimes, which would smooth peaks and dips, are left out.", "A reflectance is a flat surface's at normal incidence, and the colour is that of its mirror reflection in daylight. They and ε are means over polarisations. The film is free-standing and has that mean ε, and the sunlight is AM1.5G. The sphere is far smaller than the wavelength, and a value for a range is a mean over photon energy.", "The lowest plasmon is taken as the first energy at which ε₁ rises through zero with an ε₂ under 2, or under 5 if that zero is sharp. The strongest peak of energy loss can lie far higher."], "caution": "The crystal's structure or ground state is in some doubt; see the notes after the results.", "values": {"unscreened_plasma_energy_of_free_electrons_eV": 4.47, "least_unscreened_plasma_energy_over_polarisations_eV": 3.62, "polarisation_of_plasmon_and_onset": "across c", "lowest_plasmon_eV": 1.07, "interband_onset_eV": null, "width_of_clear_window_above_plasmon_eV": 0.0, "reflectance_percent": {"450 nm": 41, "550 nm": 46, "633 nm": 48, "650 nm": 48}, "permittivity_at_633_nm": {"ε1": 6.5, "ε2": 18}, "interband_ε2": {"0.5 eV": 23, "0.75 eV": 7.8, "1 eV": 5.9, "1.25 eV": 6.7, "1.5 eV": 12, "2 eV": 18, "3 eV": 9.9, "5 eV": 8.5}, "colour_CIELAB": {"L*": 74, "a*": 0, "b*": 7, "C*": 7}, "sunlight_absorbed_by_an_opaque_piece_percent": 53, "daylight_through_a_10_nm_film_percent": 29, "width_of_hyperbolic_range_eV": 0.0, "absorption_of_a_small_sphere_in_water_um2_per_um3": {"400 to 700 nm": 16, "700 to 1350 nm": 8.2}, "mean_interband_ε2_from_800_to_2500_nm": 9.2}, "structure": {"origin_choice": 2, "cell": {"a": 4.1, "c": 6.115}, "sites": [["Mg", "2c", 0.25, 0.25, 0.3104], ["Ir", "2a", 0.75, 0.25, 0], ["Ge", "2c", 0.25, 0.25, 0.7577]], "relaxed_in": "r²SCAN", "starting_structure": "a calculated one from the Alexandria database"}, "ground_state": {"method": "r²SCAN", "program": "dft", "energy_above_hull_meV_per_atom": 60, "magnetic_order": "none"}, "notes_on_the_results": {"notes": ["The free electrons' plasma energy is 4.47 eV (4.8 across c and 3.6 along c). The plasmon is given for light polarised across c, where the crystal conducts best. With the transitions between bands, the lowest plasmon lies at 1.07 eV, where that polarisation's ε₁ rises through zero and ε₂, with the free electrons' part, is 4.5. With such a loss a zero counts only if its width is under a fifth of its energy, and this one's width is 0.17 eV, which depends on the assumed damping. By axis, the lowest plasmons are: 1.07 eV across c and none under 8 eV (a zero at 1.19 eV is too damped) along c.", "Up to 8 eV, the mean ε₂ of the transitions between bands has local peaks of 18 at 2.0 eV and 13 at 4.1 eV. For light polarised across c, the ε₂ of the transitions between bands is already over 1 at 0.3 eV, the lowest energy that is looked at, so no onset is given. It is over 1 at the plasmon, so no clear window, in which it would stay under 1, opens there.", "Between 0.5 and 5 eV, a small sphere of it in water absorbs with its most prominent peak at 1.01 eV, where its cross-section for each volume is 19 μm² per μm³ and ε is −3.3 + 4.4i for the polarisation that absorbs most. By 5 eV that cross-section has risen further, to 54. The sphere's plasmon needs ε₁ near −3.5 and a small ε₂.", "From 4.13 eV to 5.06 eV, ε₁ is negative for one polarisation and positive for another, and that is the widest of several such stretches. But to count as hyperbolic it has to be larger in size than ε₂ in both, and no such range is 0.05 eV wide. Within that stretch it comes nearest at 4.52 eV, where ε is −3.4 + 9.4i across c and 4.7 + 11i along c.", "The remaining notes are on the crystal's structure and ground state.", "The crystal lies 60 meV per atom above another structure of this formula, one from OQMD in space group Pnma."]}, "run_times": {"this_property": ["r²SCAN single point with independent-particle optics (6 atoms, 576 k-points, 83 bands, k·p interpolation between the k-points): 57 s on 4 vCPUs (Intel Xeon)."]}}